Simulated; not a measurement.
{"formula": "Ag2SO4", "space_group": "Fddd", "property": "electronic permittivity and Born charges", "method": {"name": "HSE06 perturbation theory, with the ions held, on the structure from r²SCAN", "program": "dft", "known_error": "In our tests of HSE06 on 19 crystals without moments, the electronic permittivity was typically 2% from the measured one, and at worst 35% too low."}, "notes": ["The indices and the reflectance, at normal incidence, hold well below the gap and above the vibrations, and the polarisability is by Clausius and Mossotti's relation. A single permittivity is a mean over directions, and the single index and the reflectance follow from the mean electronic permittivity. The principal indices are listed lowest first, and the birefringence is their spread.", "Tensors have x along a and y in the plane of a and b, and a Born tensor is that of the atom at its site's listed position, with a row for each direction of the field.", "The structure's stability wasn't tested in HSE06.", "The remaining notes are on the crystal's structure and ground state.", "r²SCAN puts Cu's and Ag's filled d levels too high, so such a compound's gap is typically 0.8 to 1.5 eV too narrow, and can close."], "caution": "The crystal's structure or ground state is in some doubt; see the notes after the results.", "structure": {"origin_choice": 2, "cell": {"a": 5.573, "b": 10.963, "c": 12.541}, "sites": [["Ag", "16f", 0.125, 0.4263, 0.125], ["S", "8a", 0.125, 0.125, 0.125], ["O", "32h", 0.0267, 0.2955, 0.4436]], "relaxed_in": "r²SCAN", "starting_structure": "a measured one from the Crystallography Open Database"}, "values": {"electronic_permittivity": 3.11, "refractive_index": 1.76, "principal_refractive_indices": [1.757, 1.759, 1.778], "birefringence": 0.021, "reflectance_below_the_gap": 0.077, "electronic_polarisability_Å3_per_formula_unit": 9.45, "electronic_permittivity_tensor": [[3.16, 0, 0], [0, 3.09, 0], [0, 0, 3.09]], "born_charges_e": [{"site": "Ag", "mean": 1.41, "tensor": [[1.29, 0, -0.04], [0, 1.38, 0], [-0.08, 0, 1.57]]}, {"site": "S", "mean": 3.74, "tensor": [[3.59, 0, 0], [0, 4.07, 0], [0, 0, 3.56]]}, {"site": "O", "mean": -1.64, "tensor": [[-1.54, 0.55, -0.45], [0.61, -1.7, 0.31], [-0.51, 0.37, -1.67]]}]}, "measured": ["Measured: refractive index 1.758."], "ground_state": {"method": "r²SCAN", "program": "dft", "energy_above_hull_meV_per_atom": 0, "magnetic_order": "none"}, "notes_on_the_results": {"notes": ["The remaining notes are on the crystal's structure and ground state.", "Its cell's b ends 7% longer than in the measured structure from which it began, which is beyond the usual error."]}, "run_times": {"this_property": ["HSE06 single point (14 atoms, 32 k-points): 12 s on 16 vCPUs (AMD EPYC).", "HSE06 DFPT permittivity and Born charges with their ground state (14 atoms, 32 k-points): 5.1 min on 16 vCPUs (AMD EPYC).", "Together these used 85 vCPU-minutes."]}}